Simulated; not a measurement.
{"formula": "Ti3MnPd2Al3", "space_group": "P-62m", "property": "magnetic ordering temperature, exchange couplings and magnons", "method": {"name": "r²SCAN linear response, with a classical Monte Carlo", "program": "The DFT code and UppASD 6.0.2"}, "notes": ["The spins are turned slightly, with all the electrons free to relax, and the energy is mapped on E = −Σ J e·e over pairs of unit vectors, so a positive J favours parallel spins.", "The Curie–Weiss temperature is much rougher than an ordering temperature, and can have the wrong sign where couplings compete.", "A coupling's neighbours are the number of such pairs that an atom of its first site has, on average."], "caution": "Some of these results are doubtful; see the notes after them.", "structure": {"cell": {"a": 7.321, "c": 2.906}, "sites": [["Ti", "3f", 0.2612, 0, 0], ["Mn", "1b", 0, 0, 0.5], ["Pd", "2c", "1/3", "2/3", 0], ["Al", "3g", 0.6229, 0, 0.5]], "relaxed_in": "r²SCAN", "starting_structure": "a calculated one from the Alexandria database"}, "values": {"curie_temperature_K": 51, "mean_field_temperature_K": 60, "curie_weiss_temperature_K": 60, "model_keeps_the_order": true, "magnon_bandwidth_meV": null, "mean_spins_by_hirshfeld_partitioning_μB": {"Mn": 0.33}, "chief_couplings": [{"pair": "Mn–Mn", "distance_Å": 2.91, "neighbours": 2, "J_meV": 3.15}, {"pair": "Mn–Mn", "distance_Å": 5.81, "neighbours": 2, "J_meV": 0.57}, {"pair": "Mn–Mn", "distance_Å": 7.32, "neighbours": 6, "J_meV": 0.16}, {"pair": "Mn–Mn", "distance_Å": 7.88, "neighbours": 12, "J_meV": 0.15}, {"pair": "Mn–Mn", "distance_Å": 8.72, "neighbours": 2, "J_meV": 0.23}, {"pair": "Mn–Mn", "distance_Å": 9.35, "neighbours": 12, "J_meV": 0.11}, {"pair": "Mn–Mn", "distance_Å": 11.38, "neighbours": 12, "J_meV": 0.07}]}, "ground_state": {"method": "r²SCAN", "program": "dft", "energy_above_hull_meV_per_atom": 64, "magnetic_order": "ferrimagnetic", "kind_of_order_is_decided_in_this_method": false}, "notes_on_the_results": {"notes": ["In this calculation it is a metal. The moment on Ti (0.28 μB) counts as induced, and not as a spin. Induced moments are by Hirshfeld's partitioning. The spins of Mn are given the atoms' own moments, by Hirshfeld's partitioning, since the DFT code's figure for the moment that turns with each is much smaller, or of the other sign. The magnons depend on that choice, and are rough.", "All of one atom's couplings add up to: Mn +15.5 meV. The model fades them out between 12 and 24 Å, and each sum is of the faded ones, though the chief couplings are given whole.", "In the model this order is stable against every small turn, so no spiral, canting or other order lies lower.", "Moments this small change their size as they turn, which the model leaves out, so the temperatures may be wrong by a factor of two or more.", "Magnons, by UppASD's linear spin-wave theory without anisotropy: the stiffness D of ħω = Dq² is 495 meV Å², the geometric mean of three principal values that run from 420 to 680. That is an exchange stiffness A of 1.1 pJ/m. The stiffness is for the crystal's own net moment, which is 2.29 times the sum of the model's spins. With the two so far apart, neither stiffness is given as a value. Their bandwidth isn't given, since the model's spins hold under half of the crystal's moment. The higher magnons would be broadened by the electrons' spin flips. The model holds these small moments at a fixed size, so its magnons may be far off.", "The response is on a k-mesh of 833 points, with a smearing of 0.1 eV.", "A metal's distant couplings converge slowly. In our test on 142 metals of up to 16 atoms, by the force theorem, a k-mesh 1.5 times as fine, with the couplings faded out by 36 Å, changed the mean-field temperature by a median 1%. It changed those stiffnesses and magnon speeds that we would give as values by a median 3%, and one in ten by over 14%, and it reversed the order's stability against small turns in 9 of the metals.", "The remaining notes are on the crystal's structure and ground state.", "The magnetic order is undecided, since the lowest states are too close to rank with confidence. DFT often gives a metal weak moments that the real one lacks, so this one's may not be real."]}, "run_times": {"this_property": ["r²SCAN single point (9 atoms, 144 k-points, spin-polarised, light settings): 14 s on 4 vCPUs (AMD EPYC).", "r²SCAN single point with exchange couplings (9 atoms, 833 k-points, spin-polarised): 12 min on 8 vCPUs (Intel Xeon).", "UppASD, classical Heisenberg Monte Carlo temperature scan with the model's ground state and spin waves (1 spin and 212 couplings per cell, supercells of some thousands of spins): 3.6 min on 2 vCPUs (AMD EPYC).", "Together these used 1.8 vCPU-hours."]}}